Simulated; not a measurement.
{"series": "Crystals of M(iPr-amd)(C3H7N)Cl3 (iPr-amd is CC(C)N=C(C)[N-]C(C)C; C3H7N is CC(C)[N-2])", "what_changes": "the metal M, or the crystal's form", "about": "These values are gathered from the members' own records, and the series may have further members that aren't given here. A pair of members is compared in the methods that have both. The methods disagree on it if two put it in opposite orders, each by more than any stated margin, and it's otherwise too close to tell if one is within that margin. Signs are counted likewise. A percentage is null where the mean size is within the margin. Agreement between methods doesn't show that they're right.", "quantities": [{"quantity": "the static energy of sublimation, in kJ/mol", "methods_and_checks": ["Plane-wave PAW DFT in VASP 6.6.1, at 520 eV, without spin–orbit coupling. rev-vdW-DF2 relaxed the crystal, with its cell and in its starting symmetry unless a mode at Γ proved clearly unstable, and the free molecule. r²SCAN-D4, r²SCAN+rVV10 and, in all but the dearest crystals, PBE0-D4 are single points on those structures. The compound is taken to stay this crystal and to evaporate whole: melting, other crystal forms, the loss of a ligand and decomposition weren't calculated, so a value doesn't show that it can be sublimed. In a check against measurements, rev-vdW-DF2 met our marks for enthalpies and temperatures, but missed our mark for changes between like compounds. They're mostly halides, carbonyls, cyclopentadienyls and β-diketonates, with no amide or alkoxide. Some vibrations, single points and gases' shapes were redone after its first scores. On 69 measured crystals the enthalpy's mean error was 13% in rev-vdW-DF2, 13% in r²SCAN-D4, 19% in r²SCAN+rVV10 and 11% in PBE0-D4, with biases of +8%, +3%, +17% and +3%. Part of that is the measurements', as two of one compound differ by 13% on average, in the 39 that have several. In rev-vdW-DF2 the change between 92 like pairs was off by 14 kJ/mol (81% of its mean size), with the right sign in 40 of the 53 changes of 10 kJ/mol or more. On 29, the kelvins at which a measured pressure is reached were off by 8%, 12%, 8% and 12%, in that order of methods, and the pressures by a mean 1.0, 1.6, 1.0 and 1.7 powers of ten. For the 16 metal-organics, hypothetical packings included, log10 of the calculated pressure over the measured one averaged +1.2, +1.9, +0.1 and +2.4, and 9 M(acac)3's entropies of sublimation were 12 to 20% too high, which r²SCAN+rVV10's high enthalpies offset. Hypothetical packings were off by 24% in 25 enthalpies and 15% in 6 temperatures, in rev-vdW-DF2. The worst temperature, ZrBr4's, was off by -44%."], "members": [{"member": "Mo(iPr-amd)(C3H7N)Cl3 in P2_1/c, hypothetical, packed as its analogue in COD 4340269", "rev-vdW-DF2": 132.5, "r²SCAN-D4": 119.6, "r²SCAN+rVV10": 135.6, "PBE0-D4": 118.4}, {"member": "W(iPr-amd)(C3H7N)Cl3 in P2_1/c, COD 4340269", "rev-vdW-DF2": 127.6, "r²SCAN-D4": 114.8, "r²SCAN+rVV10": 129.7, "PBE0-D4": 115.0}], "agreement": {"margin": 2.0, "all methods": {"on_each_member's_sign": {"agree": 2, "disagree": 0}, "on_each_pair's_order": {"agree": 1, "disagree": 0}}, "r²SCAN-D4 against rev-vdW-DF2": {"on_each_member's_sign": {"agree": 2, "disagree": 0}, "on_each_pair's_order": {"agree": 1, "disagree": 0}, "mean_difference": -12.9, "mean_absolute_difference_as_percent_of_the_mean_size": 9.9, "mean_absolute_difference_in_changes_between_members_as_percent_of_their_mean_size": 2.0}, "r²SCAN+rVV10 against rev-vdW-DF2": {"on_each_member's_sign": {"agree": 2, "disagree": 0}, "on_each_pair's_order": {"agree": 1, "disagree": 0}, "mean_difference": 2.6, "mean_absolute_difference_as_percent_of_the_mean_size": 2.0, "mean_absolute_difference_in_changes_between_members_as_percent_of_their_mean_size": 20.4}, "PBE0-D4 against rev-vdW-DF2": {"on_each_member's_sign": {"agree": 2, "disagree": 0}, "on_each_pair's_order": {"agree": 1, "disagree": 0}, "mean_difference": -13.3, "mean_absolute_difference_as_percent_of_the_mean_size": 10.3, "mean_absolute_difference_in_changes_between_members_as_percent_of_their_mean_size": 30.6}}}]}